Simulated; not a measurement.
{"formula": "Sr2YbNbO6", "space_group": "P2_1/c", "property": "effective masses", "method": {"name": "r²SCAN without spin–orbit coupling or phonons, as the bare bands' conductivity masses, averaged over each edge's carriers at 300 K", "program": "The DFT code and BoltzTraP2 26.3.1"}, "notes": ["A carrier's mass is the harmonic mean over directions.", "The distance to the next band is the least at one k-point, among the states within 0.1 eV of the edge.", "Spin–orbit coupling on its heavy atoms can change the masses markedly.", "The moments are held in their order, which a real crystal may have lost at 300 K. Another order, even of nearly the same energy, can halve or double a heavy mass.", "Values are capped at 50 mₑ. A heavier mass is only rough, and the interpolation's noise can make it far too light.", "The remaining notes are on the crystal's structure and ground state.", "r²SCAN binds trivalent Yb too weakly, by about 0.6 eV for each Yb atom beyond its usual error, and divalent YbCl₂ by 0.4, in our tests against measurement. It also puts Yb's filled 4f levels too high, which narrows the gap of a compound of divalent Yb or closes it.", "Beside the open 4f shell of trivalent Ce, Eu or Yb, the gap in r²SCAN usually opens at the 4f levels, and was 4 to 8 times too narrow in our tests on five oxides.", "With spin–orbit coupling a gap in r²SCAN is usually too narrow, so it needn't be nearer the real one than the gap without.", "r²SCAN can choose the wrong magnetic order, or give one to a crystal that really has none."], "caution": "Some of these results are doubtful; see the notes after them.", "structure": {"cell": {"a": 5.787, "b": 5.833, "c": 10.012, "beta": 125.1}, "sites": [["Sr", "4e", 0.2572, 0.0334, 0.7498], ["Yb", "2a", 0, 0, 0], ["Nb", "2d", 0.5, 0, 0.5], ["O", "4e", 0.1865, 0.0221, 0.2631], ["O", "4e", 0.2659, 0.7023, 0.0385], ["O", "4e", 0.3433, 0.226, 0.0429]], "relaxed_in": "r²SCAN", "starting_structure": "a measured one from the Crystallography Open Database"}, "values": {"electron_mass_mₑ": "over 50", "electron_masses_by_direction_mₑ": {"at 22° from the normal to the bc plane": "over 50", "along b": "over 50", "at 2° from [10−1]": "over 50"}, "electron_density_of_states_mass_mₑ": 33, "effective_density_of_conduction_states_at_300_K_per_cm3": 4.8e+21, "distance_to_the_next_conduction_band_of_its_spin_eV": 0.0, "hole_mass_mₑ": 17, "hole_masses_by_direction_mₑ": {"along b": 7.1, "at 7° from the normal to the ab plane": 45, "at 7° from a": "over 50"}, "hole_density_of_states_mass_mₑ": 13, "effective_density_of_valence_states_at_300_K_per_cm3": 1.1e+21, "distance_to_the_next_valence_band_of_its_spin_eV": 0.0}, "ground_state": {"method": "r²SCAN", "program": "dft", "energy_above_hull_meV_per_atom": 0, "magnetic_order": "antiferromagnetic"}, "notes_on_the_results": {"notes": ["Electrons: 290 mₑ at 22° from the normal to the bc plane, 320 along b and 680 at 2° from [10−1], with a harmonic mean of 370. Their density-of-states mass, with all bands and valleys, is 33.4 mₑ. At the edge's own wavevector, the next band of its spin lies 0.02 eV higher. Among the states within 0.1 eV of the edge, that vertical distance falls to zero.", "Holes: 7.09 mₑ along b, 44.6 at 7° from the normal to the ab plane and 95 at 7° from a, with a harmonic mean of 17.2. Their density-of-states mass, with all bands and valleys, is 12.6 mₑ. At the edge's own wavevector, the next band of its spin lies 0.02 eV lower. Among the states within 0.1 eV of the edge, that vertical distance falls to zero.", "The gap of these bands, 1.04 eV, is well under HSE06's, 4.87, so their edges may be other states than the real ones, or have other shapes.", "The magnetic cell is twice as large as the crystal's primitive cell. That folds the bands, so the next band can be the same one, brought from another wavevector.", "A check of the slopes at some points suggests that the interpolation makes the electrons about 14% too heavy.", "The remaining notes are on the crystal's structure and ground state.", "The ground state's band edges weren't searched for again with spin–orbit coupling, so its gap with that may be too wide."], "on_the_method": {"known_error": "We have no test on magnets or on bands as narrow as its electrons' and holes', whose masses depend strongly on the functional, and whose real carriers often hop as small polarons."}}, "run_times": {"this_property": ["r²SCAN single point with band energies, 6 runs (40 atoms, 80 k-points, spin-polarised): from 5.8 min (bands at 33 k-points) to 8.9 min (bands at 160 k-points) on 16 vCPUs (AMD EPYC), summing to 42 min.", "BoltzTraP2, band interpolation and Boltzmann transport (40 atoms, 16 bands, 80 irreducible k-points): 6 s on 4 vCPUs (AMD EPYC).", "Together these used 11 vCPU-hours."]}}